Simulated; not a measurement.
{"property": "hyperfine couplings of a paramagnetic defect, as ESR and ENDOR would see them", "host": "wurtzite GaN", "formula": "GaN", "defect": "Fe on a site of Ga next to a vacancy of Ga", "symbol": "Fe_Ga–v_Ga", "charge": -1, "spin_S": "3/2", "method": "Every coupling is calculated by DFT, and not measured, in the plane-wave PAW program VASP 6.6.1 (a patched build), with the tensors as in Szász, Hornos, Marsman and Gali (Phys. Rev. B 88, 075202). Each is under its method's name: the screened hybrid HSE06; DD-PBE0, an unscreened hybrid with a share of 1/ε∞ = 0.184 of exact exchange (with ε∞ from r²SCAN in our DFT code); the meta-GGA r²SCAN; or the GGA PBEsol. With less exact exchange a trapped carrier tends to spread further. The cell has 156 sites, on r²SCAN's lattice from our DFT code, with the Γ point alone, a cutoff of 405 eV and the PAW files Fe_pv, Ga_d_GW and N. The starting structure and the spin came from an earlier search over sites, shapes and spins, in r²SCAN and HSE06 in our DFT code. HSE06 relaxed it at that spin, aiming at forces under 0.05 eV/Å. Each method was then made self-consistent at that one structure and spin, from HSE06's orbitals. To show the one k-point's error, which is probably smaller in the hybrids, PBEsol was also run on a 2×2×2 Monkhorst–Pack mesh. The contact term includes VASP's perturbative term for the core's polarisation at Fe and N, which VASP finds with a GGA's potential in every method. It leaves out the frozen core's polarisation at Ga. No zero-field splitting is given, since this method can't give one for spins on heavier atoms or on separate anions. The calculation is scalar-relativistic, with no spin–orbit coupling, and so has no g shift and no orbital term. It has no vibrations either. Nuclear spins, moments and abundances are from EasySpin's table, after Stone (IAEA INDC(NDS)-0658 and 0650).", "lab_check": "For transition-metal guests' own nuclei, the method missed its check against 28 measured couplings: HSE06's median error in a coupling's size was 39%, with 8 within 30%. DD-PBE0's was 39%, r²SCAN's 51% and PBEsol's 48%. Even the 16 d³ and d⁵ ions of V to Fe, which have little orbital moment, were all too small in size in HSE06, by 30 to 57%. The 5 d⁷ and d⁸ ions of Co, Ni and Cu, whose orbital term is left out, were all too large, by 15 to 216%. For nuclei other than transition-metal guests' own, the method passed its check against 73 measured couplings of 45 centres: HSE06's median error in a coupling's size was 7%, with 65 within 30%. DD-PBE0's was 7%, r²SCAN's 10% and PBEsol's 19%. HSE06's median error in 16 measured quadrupole couplings' sizes was 8%, and 58 of 71 centres had the point group of their source's model. Signs weren't checked, and many of the measured values were read from abstracts or from others' tables. Another 8 measured centres have no finished calculation.", "known_error": "In tests in HSE06 on a few centres, the largest coupling of the atom with the most spin changed by up to 7% in a cell twice as large (5 centres, in SiC, AlN, Si₃N₄ and HfO₂), by up to 3% with a higher cutoff and finer grids (9 centres), and by under 1% when relaxed further (10). In the first two of those tests, weaker couplings changed by up to 11% and 6%. All of those were at the Γ point. For five more centres in smaller cells of InGaZnO₄, In₂O₃ and ZnO, three of them at a mean-value point, the higher cutoff and finer grids changed none by over 4%. In narrower gaps the spin reaches further, and the errors are larger: for Se⁺ in Si, in PBEsol, 512 sites on a mesh changed the nearest Si's coupling by about 20%, and a weaker one by over a factor of two. Each PAW file was tested on a few small radicals or free ions, against all-electron X2C in PySCF in the same functional, with the coupling's operator by our own code. Each isotope below has VASP's error in a for the worst test with s-like spin, and for the worst with pure p or d spin, whose a comes from polarisation alone, where there was such a test. Those errors are percentages of the all-electron HSE06 value, and a positive one lies on the side away from zero. With p or d spin, much of r²SCAN's and PBEsol's difference from HSE06 in a is this error in the core's treatment, so b and the atoms' spins compare the functionals more fairly. The field gradients weren't tested in that way. Quadrupole couplings of B, Zn, Ga, Ge and In may be somewhat off. Searching 61 defects again, with three times the random moves, found a lower state at 7 of their 183 stable charges (4%).", "definitions": "Couplings are for H = S·A·I, with the state's whole spin S, and include the sign of the isotope's magnetic moment. The isotropic part a is the contact term. The axial part b is half of the dipolar principal value of largest size, so an axial tensor has a + 2b along its axis and a − b across it. At g = 2, 28.0 MHz splits a line by 1 mT. Vzz is the electric field gradient's principal value of largest size, and η is |Vxx − Vyy|/|Vzz|. In the methods other than HSE06, b and Vzz are from the principal values whose axes lie nearest to HSE06's. An atom's spin is the net spin, in electrons, of all the space that is nearer to it than to any other atom, so a vacancy's is shared among its neighbours. The parts by angular momentum are those within its PAW sphere, which misses much of a diffuse orbital and can take in some of a neighbour's. Places are in Å from the defect's middle. They and the axes are in the Cartesian frame of the primitive cell below. A small v is a vacancy.", "notes": ["Another state, with Sz = 5/2, was relaxed too, and in HSE06 lies 0.01 eV above this one, which is too close to tell which is the ground state. That one has opposed spins, and so is a mixture of spin states, whose own energies usually lie further apart.", "In HSE06 the opposed spins add to -1.64, with up to -0.84 on one atom. If that is a further unpaired electron, and not just polarisation, one determinant isn't a pure spin state, and these couplings lack the projection on to one, which can change them by a third or more.", "Spin lies in the d shell of Fe. Except in high-spin d⁵ and octahedral d³, the missing orbital term can change its couplings by up to a factor of three, or even their sign."], "structure_in_HSE06": {"in_words": "One Fe lies on a 4-fold site of Ga, with 4 N at 1.87 to 1.97 Å. A 4-fold site of Ga is empty, 3.16 Å from the Fe.", "atoms_as_element_x_y_z_spin": ["Fe 0.00 -0.91 -1.30 4.01", "N 0.01 -1.17 0.55 -0.56", "N -0.01 0.92 -1.96 0.14", "N -1.60 -1.85 -1.94 0.15", "N 1.60 -1.85 -1.94 0.15", "N 0.02 0.89 3.37 -0.06", "N -1.69 1.89 0.60 -0.05", "N 1.81 1.95 0.57 -0.84"]}, "spin_on_all_atoms_by_element": {"HSE06": {"Fe": 4.01, "Ga": 0.14, "N": -1.15}, "DD-PBE0": {"Fe": 3.9, "Ga": 0.14, "N": -1.04}, "r²SCAN": {"Fe": 3.76, "Ga": 0.16, "N": -0.92}, "PBEsol": {"Fe": 3.35, "Ga": 0.16, "N": -0.51}, "PBEsol on the mesh": {"Fe": 3.35, "Ga": 0.16, "N": -0.51}}, "isotopes": {"⁵⁷Fe": {"I": "1/2", "γ/2π_MHz/T": 1.379, "natural_abundance_percent": 2.119, "tests_on_radicals": {"with pure d spin": {"all_electron_a_in_HSE06_MHz": -40.0, "VASP's_error_percent": {"HSE06": -3, "r²SCAN": 23, "PBEsol": 2}}}}, "⁶⁹Ga": {"I": "3/2", "γ/2π_MHz/T": 10.248, "Q_barn": 0.171, "natural_abundance_percent": 60.108, "tests_on_radicals": {"with s-like spin": {"all_electron_a_in_HSE06_MHz": 1783, "VASP's_error_percent": {"HSE06": -1, "r²SCAN": -3, "PBEsol": 0}}, "with pure p spin": {"all_electron_a_in_HSE06_MHz": -310, "VASP's_error_percent": {"HSE06": 22, "r²SCAN": 31, "PBEsol": 5}}, "VASP's_error_in_b_in_HSE06_percent": -2}}, "¹⁴N": {"I": "1", "γ/2π_MHz/T": 3.078, "Q_barn": 0.02044, "natural_abundance_percent": 99.632, "tests_on_radicals": {"with s-like spin": {"all_electron_a_in_HSE06_MHz": 127, "VASP's_error_percent": {"HSE06": 2, "r²SCAN": 13, "PBEsol": 5}}, "with pure p spin": {"all_electron_a_in_HSE06_MHz": 26.2, "VASP's_error_percent": {"HSE06": 6, "r²SCAN": 67, "PBEsol": 22}}, "VASP's_error_in_b_in_HSE06_percent": 3}}}, "about_the_shells": "No symmetry was imposed on the runs. The approximate point group has those of the crystal's operations that keep the nearby atoms within 0.07 Å (0.2 Å in a flexible network, if its bonds match), and the main spins and their couplings within 15%, in HSE06 or on a mesh if one was run. Spins and tensors are averaged over it, since the supercell and its k-point often have less symmetry than the defect. Where they split like nuclei by more than that, the group found is too low. A shell is the nuclei of one element that lie about as far from the defect's middle and whose principal values match within about 5% of the largest, by symmetry or by chance. Its values are their mean, and its place, neighbours and axis are those of one of them. Only the defect's own atoms, those with the most spin and the most strongly coupled are given, and none that lies nearly as close to the defect's image in the next cell. The values are for one frozen structure, whose spin can be gathered on fewer atoms than ESR finds. A real centre that hops or tunnels between like distortions shows their average, and one on another of the host's sites may differ.", "approximate_point_group": "C1", "shells": [{"nucleus": "⁵⁷Fe", "count": 1, "role": "the defect's own and the one with the most spin in HSE06", "place_Å": "0.00 -0.91 -1.30", "neighbours": "4 N at 1.87 to 1.97 Å", "spin_on_each_atom": {"HSE06": 4.012, "DD-PBE0": 3.897, "r²SCAN": 3.756, "PBEsol": 3.347, "PBEsol on the mesh": 3.347}, "spin_in_its_sphere_in_HSE06": {"s": 0.019, "p": 0.098, "d": 3.809}, "isotropic_a_MHz": {"HSE06": -22.2, "DD-PBE0": -20.9, "r²SCAN": -14.8, "PBEsol": -15.4, "PBEsol on the mesh": -15.4}, "core's_part_of_a_in_HSE06_MHz": -44.0, "axial_b_MHz": {"HSE06": -1.02, "DD-PBE0": -1.29, "r²SCAN": -1.59, "PBEsol": -2.7, "PBEsol on the mesh": -2.73}, "principal_values_in_HSE06_MHz": [-24.3, -21.3, -21.2], "axis_of_b_in_HSE06": "0.01 0.78 -0.63"}, {"nucleus": "⁶⁹Ga", "count": 1, "place_Å": "1.58 1.82 -1.34", "from_the_nearest_atom_with_the_most_spin_Å": 3.15, "neighbours": "4 N at 1.92 to 1.95 Å", "spin_on_each_atom": {"HSE06": 0.012, "DD-PBE0": 0.012, "r²SCAN": 0.015, "PBEsol": 0.011, "PBEsol on the mesh": 0.011}, "spin_in_its_sphere_in_HSE06": {"s": 0.008, "p": 0.015, "d": -0.007}, "isotropic_a_MHz": {"HSE06": 47.6, "DD-PBE0": 47.4, "r²SCAN": 50.1, "PBEsol": 44.1, "PBEsol on the mesh": 44.1}, "axial_b_MHz": {"HSE06": 1.01, "DD-PBE0": 1.09, "r²SCAN": 0.98, "PBEsol": 1.12, "PBEsol on the mesh": 1.15}, "principal_values_in_HSE06_MHz": [49.6, 46.9, 46.3], "axis_of_b_in_HSE06": "0.73 0.67 -0.14", "quadrupole_coupling_eQVzz/h_MHz": {"HSE06": 9.77, "DD-PBE0": 9.23, "r²SCAN": 8.46, "PBEsol": 7.09, "PBEsol on the mesh": 7.13}, "η_in_HSE06": 0.87}, {"nucleus": "⁶⁹Ga", "count": 2, "place_Å": "1.63 -1.87 1.33", "from_the_nearest_atom_with_the_most_spin_Å": 3.24, "neighbours": "4 N at 1.93 to 1.95 Å", "spin_on_each_atom": {"HSE06": 0.017, "DD-PBE0": 0.018, "r²SCAN": 0.021, "PBEsol": 0.022, "PBEsol on the mesh": 0.022}, "spin_in_its_sphere_in_HSE06": {"s": 0.007, "p": 0.018, "d": -0.004}, "isotropic_a_MHz": {"HSE06": 42.5, "DD-PBE0": 41.1, "r²SCAN": 42.8, "PBEsol": 35.9, "PBEsol on the mesh": 36.6}, "axial_b_MHz": {"HSE06": 2.53, "DD-PBE0": 2.71, "r²SCAN": 3.07, "PBEsol": 3.6, "PBEsol on the mesh": 3.61}, "principal_values_in_HSE06_MHz": [47.5, 40.8, 39.0], "axis_of_b_in_HSE06": "0.86 -0.38 0.34", "η_in_HSE06": 0.25}, {"nucleus": "¹⁴N", "count": 1, "place_Å": "1.81 1.95 0.57", "from_the_nearest_atom_with_the_most_spin_Å": 3.86, "neighbours": "3 Ga at 1.92 to 1.93 Å", "spin_on_each_atom": {"HSE06": -0.844, "DD-PBE0": -0.809, "r²SCAN": -0.777, "PBEsol": -0.602, "PBEsol on the mesh": -0.607}, "spin_in_its_sphere_in_HSE06": {"s": -0.024, "p": -0.538}, "isotropic_a_MHz": {"HSE06": -12.5, "DD-PBE0": -11.4, "r²SCAN": -19.9, "PBEsol": -7.7, "PBEsol on the mesh": -7.86}, "core's_part_of_a_in_HSE06_MHz": 13.0, "axial_b_MHz": {"HSE06": -12.8, "DD-PBE0": -12.4, "r²SCAN": -12.0, "PBEsol": -9.1, "PBEsol on the mesh": -9.18}, "principal_values_in_HSE06_MHz": [-38.1, 0.36, 0.14], "axis_of_b_in_HSE06": "0.82 0.46 -0.33", "quadrupole_coupling_eQVzz/h_MHz": {"HSE06": 4.12, "DD-PBE0": 3.86, "r²SCAN": 3.54, "PBEsol": 2.03, "PBEsol on the mesh": 2.07}, "η_in_HSE06": 0.05}, {"nucleus": "⁶⁹Ga", "count": 1, "place_Å": "3.21 0.87 1.33", "from_the_nearest_atom_with_the_most_spin_Å": 4.52, "neighbours": "4 N at 1.92 to 1.95 Å", "spin_on_each_atom": {"HSE06": 0.005, "DD-PBE0": 0.004, "r²SCAN": 0.006, "PBEsol": 0.001, "PBEsol on the mesh": 0.001}, "spin_in_its_sphere_in_HSE06": {"s": 0.006, "p": 0.011, "d": -0.009}, "isotropic_a_MHz": {"HSE06": 34.0, "DD-PBE0": 32.2, "r²SCAN": 34.0, "PBEsol": 25.3, "PBEsol on the mesh": 25.0}, "axial_b_MHz": {"HSE06": -0.5, "DD-PBE0": -0.45, "r²SCAN": -0.46, "PBEsol": -0.45, "PBEsol on the mesh": -0.45}, "principal_values_in_HSE06_MHz": [35.0, 34.1, 33.0], "quadrupole_coupling_eQVzz/h_MHz": {"HSE06": 11.4, "DD-PBE0": 11.3, "PBEsol": 10.7, "PBEsol on the mesh": 10.8}, "η_in_HSE06": 0.31}, {"nucleus": "⁶⁹Ga", "count": 1, "place_Å": "1.57 3.70 1.33", "from_the_nearest_atom_with_the_most_spin_Å": 5.53, "neighbours": "4 N at 1.92 to 1.96 Å", "spin_on_each_atom": {"HSE06": 0.005, "DD-PBE0": 0.005, "r²SCAN": 0.007, "PBEsol": 0.002, "PBEsol on the mesh": 0.002}, "spin_in_its_sphere_in_HSE06": {"s": 0.006, "p": 0.011, "d": -0.009}, "isotropic_a_MHz": {"HSE06": 33.9, "DD-PBE0": 32.3, "r²SCAN": 34.1, "PBEsol": 25.9, "PBEsol on the mesh": 25.0}, "axial_b_MHz": {"HSE06": -0.4, "DD-PBE0": -0.36, "r²SCAN": -0.42, "PBEsol": -0.45, "PBEsol on the mesh": -0.44}, "principal_values_in_HSE06_MHz": [34.6, 34.0, 33.1], "axis_of_b_in_HSE06": "0.87 -0.03 -0.50", "quadrupole_coupling_eQVzz/h_MHz": {"HSE06": 13.6, "DD-PBE0": 13.4, "r²SCAN": 13.1, "PBEsol": 12.8, "PBEsol on the mesh": 12.7}, "η_in_HSE06": 0.24}, {"nucleus": "¹⁴N", "count": 1, "place_Å": "0.01 -1.17 0.55", "from_the_nearest_atom_with_the_most_spin_Å": 1.87, "neighbours": "1 Fe at 1.87 Å and 2 Ga at 1.93 Å", "spin_on_each_atom": {"HSE06": -0.559, "DD-PBE0": -0.466, "r²SCAN": -0.35, "PBEsol": -0.025, "PBEsol on the mesh": -0.031}, "spin_in_its_sphere_in_HSE06": {"s": -0.009, "p": -0.375}, "isotropic_a_MHz": {"HSE06": -0.07, "DD-PBE0": 1.68, "r²SCAN": -1.05, "PBEsol": 7.12, "PBEsol on the mesh": 7.15}, "core's_part_of_a_in_HSE06_MHz": 8.98, "axial_b_MHz": {"HSE06": -12.1, "DD-PBE0": -11.0, "r²SCAN": -9.79, "PBEsol": -5.01, "PBEsol on the mesh": -5.1}, "principal_values_in_HSE06_MHz": [-24.3, 14.3, 9.73], "axis_of_b_in_HSE06": "-0.01 0.91 0.42", "quadrupole_coupling_eQVzz/h_MHz": {"HSE06": 4.58, "DD-PBE0": 4.15, "r²SCAN": 3.5, "PBEsol": 2.29, "PBEsol on the mesh": 2.32}, "η_in_HSE06": 0.24}, {"nucleus": "⁶⁹Ga", "count": 1, "place_Å": "0.00 0.91 -3.90", "from_the_nearest_atom_with_the_most_spin_Å": 3.18, "neighbours": "4 N at 1.94 to 1.95 Å", "spin_on_each_atom": {"HSE06": 0.01, "DD-PBE0": 0.011, "r²SCAN": 0.011, "PBEsol": 0.013, "PBEsol on the mesh": 0.013}, "spin_in_its_sphere_in_HSE06": {"s": 0.002, "p": 0.005, "d": 0.003}, "isotropic_a_MHz": {"HSE06": 14.3, "DD-PBE0": 15.6, "r²SCAN": 17.2, "PBEsol": 20.1, "PBEsol on the mesh": 20.9}, "axial_b_MHz": {"HSE06": 1.73, "DD-PBE0": 1.82, "r²SCAN": 1.84, "PBEsol": 1.96, "PBEsol on the mesh": 1.97}, "principal_values_in_HSE06_MHz": [17.8, 13.2, 12.0], "axis_of_b_in_HSE06": "-0.01 -0.09 1.00", "quadrupole_coupling_eQVzz/h_MHz": {"HSE06": 2.72, "DD-PBE0": 2.84, "r²SCAN": 3.05, "PBEsol": 3.24, "PBEsol on the mesh": 3.22}, "η_in_HSE06": 0.63}], "agreement_between_methods": {"about": "Each is against HSE06. The overlap is 1 − Σ|s − s′|/Σ(|s| + |s′|) over all atoms, and is 1 where their spins are the same. The counts and the mean are over the shells above that have a principal value of 5 MHz or more in HSE06, and the mean is of the changes' sizes, in the principal value whose axis lies nearest to that of HSE06's largest.", "DD-PBE0": {"overlap_of_the_atoms'_spins": 0.97, "shells_with_the_same_sign_of_a": "7 of 8", "same_strongest_shell": true, "mean_change_in_the_largest_principal_value_percent": 6}, "r²SCAN": {"overlap_of_the_atoms'_spins": 0.94, "shells_with_the_same_sign_of_a": "8 of 8", "same_strongest_shell": true, "mean_change_in_the_largest_principal_value_percent": 10}, "PBEsol": {"overlap_of_the_atoms'_spins": 0.84, "shells_with_the_same_sign_of_a": "7 of 8", "same_strongest_shell": true, "mean_change_in_the_largest_principal_value_percent": 29}}, "host_crystal": {"space_group": "P6_3mc", "primitive_cell_Å": ["3.1839 0.0000 0.0000", "-1.5920 2.7574 0.0000", "0.0000 0.0000 5.1846"], "supercell_matrix": [[3, -1, 1], [-2, -3, 2], [1, -2, -2]], "nearest_image_Å": 12.6}, "run_times": ["a rough start in PBEsol or PBEsol+U, an HSE06 relaxation, and the couplings in HSE06 and then in the three other methods, and in PBEsol on a mesh, in VASP (155 atoms): 33,704 s on 32 vCPUs (AMD EPYC).", "a rough start in PBEsol or PBEsol+U and an HSE06 relaxation of the other state, in VASP (155 atoms): 3,858 s on 32 vCPUs (Intel Xeon)."]}